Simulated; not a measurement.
{"formula": "C11H19NO8", "space_group": "P2_1", "property": "electric field gradients and quadrupole couplings", "method": {"name": "r²SCAN+rVV10", "program": "dft", "known_error": "In our tests on 74 crystals, 83 quadrupole couplings of various elements lay typically 10% from the measured ones, and within 25% four times in five, though small ones can be far off."}, "notes": ["The gradients are for atoms at rest. Vzz is the tensor's principal value of largest size. A coupling is the size of eQVzz/h, for the isotope's tabulated quadrupole moment Q (Stone, IAEA, INDC(NDS)-0833, 2021). A site's number counts its element's sites in the structure's order.", "Our tests had no ²H, and no ¹⁴N in a molecule. Where water or a CH₃, NH₃ or NH₄ group turns, a measured coupling is an average, and can be far smaller.", "The remaining notes are on the crystal's structure and ground state.", "In a crystal of molecules, the gap in r²SCAN+rVV10 was typically 35 to 45% narrower than by G₀W₀ in our tests."], "caution": "Some of these results are doubtful; see the notes after them.", "values": {"sites": {"C1": {"Vzz_1e21_V_per_m2": 2.39, "asymmetry": 0.44}, "C2": {"Vzz_1e21_V_per_m2": 4.35, "asymmetry": 0.16}, "C3": {"Vzz_1e21_V_per_m2": -2.57, "asymmetry": 0.07}, "C4": {"Vzz_1e21_V_per_m2": 4.16, "asymmetry": 0.14}, "C5": {"Vzz_1e21_V_per_m2": -3.36, "asymmetry": 0.64}, "C6": {"Vzz_1e21_V_per_m2": 3.04, "asymmetry": 0.43}, "C7": {"Vzz_1e21_V_per_m2": 4.34, "asymmetry": 0.1}, "C8": {"Vzz_1e21_V_per_m2": 3.77, "asymmetry": 0.17}, "C9": {"Vzz_1e21_V_per_m2": 4.42, "asymmetry": 0.1}, "C10": {"Vzz_1e21_V_per_m2": 3.27, "asymmetry": 0.31}, "C11": {"Vzz_1e21_V_per_m2": 3.59, "asymmetry": 0.17}, "H1": {"Vzz_1e21_V_per_m2": 2.78, "asymmetry": 0.1, "isotope": "2H", "quadrupole_coupling_size_MHz": 0.192, "highest_NQR_line_MHz": 0.149}, "H2": {"Vzz_1e21_V_per_m2": 2.6, "asymmetry": 0.08, "isotope": "2H", "quadrupole_coupling_size_MHz": 0.18, "highest_NQR_line_MHz": 0.138}, "H3": {"Vzz_1e21_V_per_m2": 2.72, "asymmetry": 0.09, "isotope": "2H", "quadrupole_coupling_size_MHz": 0.188, "highest_NQR_line_MHz": 0.145}, "H4": {"Vzz_1e21_V_per_m2": 2.62, "asymmetry": 0.06, "isotope": "2H", "quadrupole_coupling_size_MHz": 0.181, "highest_NQR_line_MHz": 0.138}, "H5": {"Vzz_1e21_V_per_m2": 2.68, "asymmetry": 0.07, "isotope": "2H", "quadrupole_coupling_size_MHz": 0.185, "highest_NQR_line_MHz": 0.142}, "H6": {"Vzz_1e21_V_per_m2": 2.64, "asymmetry": 0.11, "isotope": "2H", "quadrupole_coupling_size_MHz": 0.183, "highest_NQR_line_MHz": 0.142}, "H7": {"Vzz_1e21_V_per_m2": 2.74, "asymmetry": 0.1, "isotope": "2H", "quadrupole_coupling_size_MHz": 0.19, "highest_NQR_line_MHz": 0.147}, "H8": {"Vzz_1e21_V_per_m2": 2.65, "asymmetry": 0.09, "isotope": "2H", "quadrupole_coupling_size_MHz": 0.183, "highest_NQR_line_MHz": 0.142}, "H9": {"Vzz_1e21_V_per_m2": 2.58, "asymmetry": 0.17, "isotope": "2H", "quadrupole_coupling_size_MHz": 0.178, "highest_NQR_line_MHz": 0.141}, "H10": {"Vzz_1e21_V_per_m2": 2.6, "asymmetry": 0.09, "isotope": "2H", "quadrupole_coupling_size_MHz": 0.179, "highest_NQR_line_MHz": 0.139}, "H11": {"Vzz_1e21_V_per_m2": 2.34, "asymmetry": 0.18, "isotope": "2H", "quadrupole_coupling_size_MHz": 0.162, "highest_NQR_line_MHz": 0.129}, "H12": {"Vzz_1e21_V_per_m2": 2.69, "asymmetry": 0.09, "isotope": "2H", "quadrupole_coupling_size_MHz": 0.186, "highest_NQR_line_MHz": 0.144}, "H13": {"Vzz_1e21_V_per_m2": 3.16, "asymmetry": 0.17, "isotope": "2H", "quadrupole_coupling_size_MHz": 0.218, "highest_NQR_line_MHz": 0.173}, "H14": {"Vzz_1e21_V_per_m2": 2.8, "asymmetry": 0.08, "isotope": "2H", "quadrupole_coupling_size_MHz": 0.194, "highest_NQR_line_MHz": 0.149}, "H15": {"Vzz_1e21_V_per_m2": 2.59, "asymmetry": 0.09, "isotope": "2H", "quadrupole_coupling_size_MHz": 0.179, "highest_NQR_line_MHz": 0.138}, "H16": {"Vzz_1e21_V_per_m2": 2.62, "asymmetry": 0.06, "isotope": "2H", "quadrupole_coupling_size_MHz": 0.181, "highest_NQR_line_MHz": 0.139}, "H17": {"Vzz_1e21_V_per_m2": 2.73, "asymmetry": 0.07, "isotope": "2H", "quadrupole_coupling_size_MHz": 0.188, "highest_NQR_line_MHz": 0.145}, "H18": {"Vzz_1e21_V_per_m2": 3.37, "asymmetry": 0.16, "isotope": "2H", "quadrupole_coupling_size_MHz": 0.233, "highest_NQR_line_MHz": 0.184}, "H19": {"Vzz_1e21_V_per_m2": 2.6, "asymmetry": 0.08, "isotope": "2H", "quadrupole_coupling_size_MHz": 0.179, "highest_NQR_line_MHz": 0.138}, "O1": {"Vzz_1e21_V_per_m2": 15.7, "asymmetry": 0.67, "isotope": "17O", "quadrupole_coupling_size_MHz": 9.74, "highest_NQR_line_MHz": 2.72}, "O2": {"Vzz_1e21_V_per_m2": 14.1, "asymmetry": 0.42, "isotope": "17O", "quadrupole_coupling_size_MHz": 8.75, "highest_NQR_line_MHz": 2.54}, "O3": {"Vzz_1e21_V_per_m2": 16.1, "asymmetry": 0.95, "isotope": "17O", "quadrupole_coupling_size_MHz": 9.96, "highest_NQR_line_MHz": 2.66}, "O4": {"Vzz_1e21_V_per_m2": 15.2, "asymmetry": 0.7, "isotope": "17O", "quadrupole_coupling_size_MHz": 9.41, "highest_NQR_line_MHz": 2.61}, "O5": {"Vzz_1e21_V_per_m2": -12.5, "asymmetry": 0.4, "isotope": "17O", "quadrupole_coupling_size_MHz": 7.75, "highest_NQR_line_MHz": 2.26}, "O6": {"Vzz_1e21_V_per_m2": -16.6, "asymmetry": 0.92, "isotope": "17O", "quadrupole_coupling_size_MHz": 10.3, "highest_NQR_line_MHz": 2.75}, "O7": {"Vzz_1e21_V_per_m2": -12.1, "asymmetry": 0.53, "isotope": "17O", "quadrupole_coupling_size_MHz": 7.51, "highest_NQR_line_MHz": 2.15}, "O8": {"Vzz_1e21_V_per_m2": -10.3, "asymmetry": 0.95, "isotope": "17O", "quadrupole_coupling_size_MHz": 6.39, "highest_NQR_line_MHz": 1.7}, "N": {"Vzz_1e21_V_per_m2": 0.53, "asymmetry": 0.19, "Vzz_axis": "towards a neighbouring C", "isotope": "14N", "quadrupole_coupling_size_MHz": 0.261, "highest_NQR_line_MHz": 0.208}}}, "structure": {"cell": {"a": 7.236, "b": 8.884, "c": 10.034, "beta": 95.68}, "sites": [["C", "2a", 0.006, 0, 0.218], ["C", "2a", 0.0373, 0.4274, 0.3498], ["C", "2a", 0.0516, 0.8884, 0.135], ["C", "2a", 0.1179, 0.3456, 0.9542], ["C", "2a", 0.183, 0.5437, 0.8236], ["C", "2a", 0.1901, 0.1898, 0.9163], ["C", "2a", 0.2, 0.6445, 0.4508], ["C", "2a", 0.2874, 0.3856, 0.5224], ["C", "2a", 0.3535, 0.4781, 0.299], ["C", "2a", 0.3725, 0.1464, 0.9946], ["C", "2a", 0.4703, 0.4241, 0.6042], ["H", "2a", 0.0125, 0.9979, 0.7345], ["H", "2a", 0.0522, 0.3105, 0.3208], ["H", "2a", 0.0582, 0.9379, 0.5734], ["H", "2a", 0.0817, 0.1093, 0.9376], ["H", "2a", 0.0986, 0.3471, 0.061], ["H", "2a", 0.1061, 0.6435, 0.5289], ["H", "2a", 0.141, 0.7081, 0.3641], ["H", "2a", 0.1771, 0.3845, 0.5891], ["H", "2a", 0.2284, 0.0396, 0.3466], ["H", "2a", 0.2994, 0.2717, 0.4828], ["H", "2a", 0.3108, 0.8408, 0.1954], ["H", "2a", 0.2984, 0.5513, 0.2174], ["H", "2a", 0.3222, 0.2383, 0.7598], ["H", "2a", 0.3348, 0.6878, 0.4891], ["H", "2a", 0.3585, 0.3622, 0.2639], ["H", "2a", 0.4077, 0.0326, 0.9626], ["H", "2a", 0.4892, 0.5174, 0.3404], ["H", "2a", 0.4836, 0.1423, 0.1766], ["H", "2a", 0.4816, 0.2233, 0.9675], ["O", "2a", 0.0938, 0.0662, 0.3268], ["O", "2a", 0.2044, 0.8085, 0.1286], ["O", "2a", 0.2103, 0.1819, 0.7782], ["O", "2a", 0.2537, 0.4579, 0.9289], ["O", "2a", 0.2758, 0.641, 0.7754], ["O", "2a", 0.3564, 0.1515, 0.1338], ["O", "2a", 0.4257, 0.0245, 0.4324], ["O", "2a", 0.503, 0.341, 0.706], ["N", "2a", 0.2233, 0.4854, 0.4062]], "relaxed_in": "r²SCAN+rVV10", "starting_structure": "a measured one from the Crystallography Open Database"}, "ground_state": {"method": "r²SCAN+rVV10", "program": "dft", "energy_above_hull_meV_per_atom": 199, "magnetic_order": "none"}, "notes_on_the_results": {"notes": ["By Löwdin's projections, N's p orbital along the axis of Vzz holds 1.21 electrons, and the two across it 1.23 each on average. These counts move charge from anions to cations, so they compare only between sites with like neighbours, and to about 0.03 electron. In our tests an imbalance of under 0.2 electron followed the gradient poorly.", "Where the asymmetry is near 1, Vzz's sign and axis say little.", "The remaining notes are on the crystal's structure and ground state.", "Its volume ends 6% smaller than in the measured structure from which it began. The calculation leaves out thermal and zero-point expansion."]}, "run_times": {"this_property": ["r²SCAN+rVV10 single point with electric field gradients (78 atoms, 60 k-points): 73 s on 16 vCPUs (Intel Xeon).", "r²SCAN+rVV10 single point (78 atoms, 60 k-points): 1.7 min on 16 vCPUs (Intel Xeon).", "Together these used 47 vCPU-minutes."]}}